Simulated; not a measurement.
{"formula": "Cs2AgCrBr6", "space_group": "Fm-3m", "property": "magnetic ordering temperature, exchange couplings and magnons", "method": {"name": "r²SCAN+U+rVV10 (U = 1 eV on Cr) fit to collinear orders' energies, with a classical Monte Carlo", "program": "The DFT code and UppASD 6.0.2", "known_error": "On oxides and fluorides with a U it was mostly too low, and came within a quarter of the measured ordering temperature for 7 of 9 in our first test but only 1 of 11 in a second, where it gave 0.1 to 2 times the measured one, and it was far too high for a ferromagnetic iodide."}, "notes": ["The couplings are from the energies of collinear orders, with the relaxed crystal held. 8 runs were made, in cells of up to 40 atoms. The k-meshes have 9 to 27 points.", "The Curie–Weiss temperature is much rougher than an ordering temperature, and can have the wrong sign where couplings compete.", "A coupling's neighbours are the number of such pairs that an atom of its first site has, on average.", "With the same couplings, quantum spins S would have mean-field and Curie–Weiss temperatures (S + 1)/S times as large as these classical ones.", "With a U the couplings and magnons may still be too strong. Classical spins order too low, which can hide that in the temperature.", "The remaining notes are on the crystal's structure and ground state.", "In our tests on five chlorides and bromides, the gap in r²SCAN with a U was up to 1.5 eV too narrow.", "r²SCAN+U+rVV10 can choose the wrong magnetic order, or give one to a crystal that really has none."], "caution": "Some of these results are doubtful; see the notes after them.", "values": {"neel_temperature_K": null, "mean_field_temperature_K": 23, "curie_weiss_temperature_K": -68, "model_keeps_the_order": true, "magnon_bandwidth_meV": 7.8, "fastest_magnon_speed_km_per_s": 6.3, "mean_spins_with_what_they_induce_μB": {"Cr": 3.0}, "chief_couplings": [{"pair": "Cr–Cr", "distance_Å": 7.55, "neighbours": 12, "spins": "67% opposed", "J_meV": -1.46}]}, "structure": {"cell": {"a": 10.682}, "sites": [["Cs", "8c", 0.25, 0.25, 0.25], ["Ag", "4a", 0, 0, 0], ["Cr", "4b", 0.5, 0.5, 0.5], ["Br", "24e", 0.2625, 0, 0]], "relaxed_in": "r²SCAN+U+rVV10 (U = 1 eV on Cr)", "starting_structure": "a calculated one from the Alexandria database"}, "ground_state": {"method": "r²SCAN+U+rVV10", "program": "dft", "energy_above_hull_meV_per_atom": 3, "magnetic_order": "antiferromagnetic"}, "notes_on_the_results": {"notes": ["They are fitted to E = −Σ J e·e over pairs of unit vectors, so a positive J favours parallel spins. There is 1 coupling, out to 7.6 Å, which takes in those of longer bonds. The fit misses the energies by 0.31 meV per spin, where those energies span 12 meV per spin. So large a misfit could hide weak couplings that matter, so the results are rough.", "All of one atom's couplings add up to: Cr +5.85 meV. In such a sum each counts as positive where it favours this order. In the model, parallel spins lie 12 meV per spin above this order, with the structure held.", "In the model this order is stable against every small turn, so no spiral, canting or other order lies lower.", "In a classical Monte Carlo (UppASD) it orders at 7.5 K, against 23 K in mean field. In two directions or three the order has next to no stiffness against a slow twist, since its couplings are weak there, or cancel. The Monte Carlo's figure then rests on what little holds the order together, and on the shape of the sample that was simulated, so it isn't given as a value. Whether and where the real crystal orders would also depend on quantum fluctuations and on the anisotropy, which is left out.", "The magnons are from linear spin-wave theory without anisotropy. The long waves' speed in the slowest direction couldn't be settled."]}, "run_times": {"this_property": ["r²SCAN+U+rVV10 single point, 4 runs (20 atoms, spin-polarised): from 32 s to 40 s (both of those: 25 k-points) on 4 vCPUs (Intel Xeon), summing to 2.4 min.", "r²SCAN+U+rVV10 single point, 4 runs (40 atoms, spin-polarised): from 15 s to 35 s (both of those: 9 k-points) on 16 vCPUs (Intel Xeon), summing to 98 s.", "UppASD, classical Heisenberg Monte Carlo temperature scan with the model's ground state and spin waves (2 spins and 12 couplings per cell, supercells of some thousands of spins): 17 s on 16 vCPUs (Intel Xeon).", "Together these used 40 vCPU-minutes."]}}